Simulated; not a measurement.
{"formula": "ZrTi2Se6", "space_group": "C2/m", "property": "electric field gradients and quadrupole couplings", "method": {"name": "r²SCAN+rVV10", "program": "our DFT code", "known_error": "In our tests on 74 crystals, 83 quadrupole couplings of various elements lay typically 10% from the measured ones, and within 25% four times in five, though small ones can be far off."}, "notes": ["The gradients are for atoms at rest. Vzz is the tensor's principal value of largest size. A coupling is the size of eQVzz/h, for the isotope's tabulated quadrupole moment Q (Stone, IAEA, INDC(NDS)-0833, 2021). A site's number counts its element's sites in the structure's order."], "caution": "Some of these results are doubtful; see the notes after them.", "structure": {"cell": {"a": 16.308, "b": 3.635, "c": 7.598, "beta": 106.52}, "sites": [["Zr", "2a", 0, 0, 0], ["Ti", "4i", 0.3304, 0, 0.6641], ["Se", "4i", 0.1712, 0, 0.0975], ["Se", "4i", 0.1686, 0, 0.5739], ["Se", "4i", 0.4953, 0, 0.7409]], "relaxed_in": "r²SCAN+rVV10", "starting_structure": "a calculated one from the Alexandria database"}, "values": {"sites": {"Zr": {"Vzz_1e21_V_per_m2": -3.29, "asymmetry": 0.35, "isotope": "91Zr", "quadrupole_coupling_size_MHz": 14.0, "highest_NQR_line_MHz": 4.11}, "Ti": {"Vzz_1e21_V_per_m2": -1.95, "asymmetry": 0.11, "Vzz_axis": "at 45° to its shortest bond (to Se)", "isotope": "49Ti", "quadrupole_coupling_size_MHz": 11.7, "highest_NQR_line_MHz": 2.49}, "Se1": {"Vzz_1e21_V_per_m2": 3.77, "asymmetry": 0.97}, "Se2": {"Vzz_1e21_V_per_m2": -3.86, "asymmetry": 0.26}, "Se3": {"Vzz_1e21_V_per_m2": 4.51, "asymmetry": 0.21}}}, "ground_state": {"method": "r²SCAN+rVV10", "program": "our DFT code", "energy_above_hull_meV_per_atom": 26, "magnetic_order": "none"}, "repeats": [{"of": "a calculation of field gradients", "report": ["Electric field gradients at Ti, by VASP in r²SCAN+rVV10, for the crystal at rest. Vzz is the tensor's principal value of largest size, in 10²¹ V/m², and η its asymmetry. C_Q is the size of eQVzz/h, for ⁴⁹Ti, which has spin 7/2 and Q = +247 mb. Every atom is held where it was in our DFT code's calculation of the field gradients.", "Ti: Vzz = −1.97 at 45° to its shortest bond (to Se) and η = 0.11, so ⁴⁹Ti has C_Q = 11.7 MHz and its highest NQR line at 2.51 MHz.", "Vzz at other sites: Zr −3.26, Se1 +3.75 (with η = 0.98, so of unsure sign), Se2 −3.76, Se3 +4.51.", "In our tests in r²SCAN, gradients of over 10²¹ V/m² differed between the two codes by 2.5% in the median, and by 14% or more at one site in ten.", "The number of sites follows from the structure, which the repeat holds, so it isn't checked."]}], "notes_on_the_results": {"notes": ["At Zr, Se1, Se2 and Se3, a coarser mesh of k-points may change the gradient by up to a quarter, or by 0.04 × 10²¹ V/m² where it is small.", "Where the asymmetry is near 1, Vzz's sign and axis say little.", "The remaining notes are on the crystal's structure and ground state.", "The ground state's bands, in r²SCAN+rVV10, touch or overlap only slightly, and that functional can close a real gap."]}, "run_times": {"this_property": ["Our DFT code, r²SCAN+rVV10 single point with electric field gradients, 2 runs (9 atoms): 23 s (972 k-points) and 43 s (2,112 k-points) on 16 vCPUs (AMD EPYC)."]}}